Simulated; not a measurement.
{"formula": "PdF3", "space_group": "R-3c", "property": "core-level shift in X-ray photoemission", "of": {"line": "Pd 3d", "reference": "palladium, in space group 225"}, "method": {"name": "r²SCAN without spin–orbit coupling, with a core electron lifted to the Fermi level on one atom in a supercell of 64 atoms, and the valence electrons relaxed (ΔSCF). Our own script subtracts the reference crystal's result", "program": "VASP 6.6.1", "known_error": "Our only tests on magnets were ten lines of Fe, Co, Ni, NiO, Co₃Sn₂S₂, CuBi₂O₄ and VN (to which r²SCAN gives moments), of which divalent Cu's lay 1.5 eV below the measured one, and the others from 0.7 below to 0.4 above, while in ionic oxides without moments most lines were about 1 eV too high."}, "notes": ["A positive shift is a higher binding energy than the reference's. The initial-state part is from the level's depth in the ground state, and the screening part is positive where the hole is screened less well than in the reference. Satellites, vibrations and surfaces are left out.", "The level's depth is from the crystal's own cell, and the screening part from two runs of the supercell with the same settings, with the hole and without. There the hole's atom is a species of its own, and the others may have softer PAW files.", "The reference was calculated at its measured structure.", "The remaining notes are on the crystal's structure and ground state.", "A real form can lie above another if it is made at high pressure or temperature. DFT can also misrank two forms, as r²SCAN puts rutile above anatase, and hcp Co above bcc.", "Without a U, r²SCAN can turn an insulating oxide or halide with moments into a metal.", "r²SCAN can give a metal moments that are too large, or that the real one lacks, and can choose the wrong order."], "caution": "Some of these results are doubtful; see the notes after them.", "values": {"binding_energy_from_the_fermi_level_eV": 336.32, "binding_energy_shift_eV": 1.24, "initial_state_part_eV": 1.76, "screening_part_eV": -0.52, "counted_from": "the Fermi level", "reference_counted_from": "the Fermi level"}, "structure": {"cell": {"a": 5.033, "c": 14.111}, "sites": [["Pd", "6b", 0, 0, 0], ["F", "18e", 0.3509, 0, 0.25]], "relaxed_in": "r²SCAN", "starting_structure": "a calculated one from the Materials Project"}, "ground_state": {"method": "r²SCAN", "program": "our DFT code", "energy_above_hull_meV_per_atom": 20, "magnetic_order": "ferromagnetic"}, "notes_on_the_results": {"notes": ["The spins were started in the crystal's ferromagnetic order. The reference, palladium, is calculated with no moments allowed, so any shift includes what the moments themselves do. The calculated moment on Pd, if it is real, would split the line into a multiplet. That is left out, since the level is averaged over both spins, so a spectrum's tallest peak may lie elsewhere.", "A magnetic oxide or halide that has no gap here may be a false metal, whose orbitals can rearrange throughout the supercell once the hole lowers the symmetry, and so make the hole too cheap. A cell of 32 atoms gives the same cost within 0.1 eV, which shows no sign of such a rearrangement. It doesn't tell whether the real crystal has a gap.", "The remaining notes are on the crystal's structure and ground state.", "The crystal lies 20 meV per atom above another structure of this formula, one from our own calculations in space group R-3.", "The gap depends on the magnetic order: on the k-points of the final runs in r²SCAN, an order with opposed spins at +9.2 meV per Pd has a gap of about 0.5 eV, where the given order has none.", "The Pd ions lie on a symmetry axis and, by a rough count from the net moment, may have their d level partly filled, and no run started from a Jahn–Teller distortion that alternates from ion to ion. So r²SCAN could have missed a gap that needs such a distortion, or an order of the orbitals or charges."]}, "run_times": {"this_property": ["VASP, r²SCAN ground state with its core levels, 2 runs: 15 s (1 atom, 24×24×24 k-mesh) and 81 s (8 atoms, 1,024 k-points, spin-polarised) on 16 vCPUs (AMD EPYC).", "VASP, r²SCAN ΔSCF core-level binding energy from a ground state and a core-hole run, 3 runs: from 4.9 min (27 atoms, 4×4×4 k-mesh) to 58 min (64 atoms, 3×3×3 k-mesh, spin-polarised) on 16 vCPUs (AMD EPYC), summing to 71 min.", "Together these used 19 vCPU-hours.", "Its runs, timed or not, include those on its reference."]}}